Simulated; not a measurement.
{"formula": "BaCu2S2", "space_group": "I4/mmm", "property": "band gap under pressure", "method": {"name": "r²SCAN, from cells of slightly less and more volume with the shape and atoms relaxed, at 0 K", "program": "dft", "known_error": "In our tests of r²SCAN on nine mostly stiff crystals without moments, the gap's dE/d ln V was on average 1.0 eV from the measured one and its dE/dP 7 meV per GPa, though a soft crystal's error per GPa can be many times that."}, "notes": ["The remaining notes are on the crystal's structure and ground state.", "A real form can lie above another if it is made at high pressure or temperature. DFT can also misrank two forms, as r²SCAN puts rutile above anatase, and hcp Co above bcc.", "r²SCAN puts Cu's and Ag's filled d levels too high, so such a compound's gap is typically 0.6 to 1.1 eV too narrow, and can close."], "values": {"gap_slope_with_pressure_meV_per_GPa": -21.5, "gap_slope_with_log_volume_eV": 1.56, "least_direct_gap_slope_with_log_volume_eV": 1.56, "hydrostatic_bulk_modulus_GPa": 72.5}, "structure": {"cell": {"a": 3.888, "c": 12.639}, "sites": [["Ba", "2a", 0, 0, 0], ["Cu", "4d", 0, 0.5, 0.25], ["S", "4e", 0, 0, 0.3599]], "relaxed_in": "r²SCAN", "starting_structure": "a calculated one from the Materials Project"}, "ground_state": {"method": "r²SCAN", "program": "dft", "energy_above_hull_meV_per_atom": 19, "band_gap_eV": 0.74, "magnetic_order": "none"}, "notes_on_the_results": {"notes": ["With 2% less and more volume (steps of 0.02 in ln V), and the shape and atoms relaxed, the pressure changes by +1.52 and −1.38 GPa, which is a bulk modulus of 72.5 GPa. Each 1% of volume changes a by 0.34% and c by 0.31%.", "The r²SCAN gap changes by −33 meV when squeezed and by +29 meV when stretched, so dE/d ln V is 1.56 eV and dE/dP is −21.5 meV per GPa.", "The gap stays direct, so the least direct gap has nearly the same slope.", "The remaining notes are on the crystal's structure and ground state.", "The crystal lies 19 meV per atom above another structure of this formula, one from our own calculations in space group P2_1/c.", "Another structure of this formula, a measured one (COD 1521193) in space group Pnma, lies 9 meV per atom below the crystal."]}, "run_times": {"this_property": ["r²SCAN relaxation in a fixed cell, 5 runs (5 atoms, 400 k-points): from 7 s (1 step) to 11 s (3 steps) on 4 vCPUs (AMD EPYC), summing to 44 s.", "r²SCAN single point with band energies, 3 runs (5 atoms, 243 k-points, bands at 49 k-points): 7 to 10 s each on 4 vCPUs (AMD EPYC), summing to 27 s.", "Together these used 4.7 vCPU-minutes."]}}